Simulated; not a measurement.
{"material": "amorphous Al₀.₈Si₀.₂O₁.₆ on SiGe", "family": "amorphous insulators on silicon, germanium and other cubic channels", "design": {"channel": "SiGe", "host": "Al", "guest": "Si", "share": 0.2, "nitrogen": 0}, "what": "one periodic stack of amorphous Al₀.₈Si₀.₂O₁.₆ and SiGe(001), with two interfaces", "formula": "Al44Ge44O104Si55", "method": "A stack is periodic, with two abrupt interfaces on SiGe(001), and has no native oxide, interlayer, hydrogen or fixed charge. The insulator has just enough extra anions to take the electrons of the faces' cut bonds. The channel is an unstrained, ordered cell of eight atoms, and not a random alloy. The insulator was melted and quenched between the faces by the learned potential PET-MAD, with every mass set to 25 u, under restraints that keep the channel whole, its back bonds free of anions, the anions apart and the film unpolarised. Then r²SCAN relaxed it for up to about eight steps at one k-point, with the channel's inner planes held, and lined up the two sides by the potentials at their atoms. The insulator's edges are medians over 6 cells of the glass alone, which PET-MAD quenched and r²SCAN relaxed. They are from PBE0 with 1/ε∞ of exact exchange, in one snapshot of PET-MAD's zero-point and 300 K vibrations. The channel's edges are HSE06's at r²SCAN's lattice, with the valence edge raised as spin–orbit coupling raises r²SCAN's. The code is our DFT code, but for the channel's lattice and spin–orbit shift and the glass's ε∞, which are VASP's.", "check_against_measurements": {"summary": "This method failed its check, against internal photoemission from one group on 12 channels and photoemission from seven groups on silicon. Between channels, a change in the insulator's conduction edge over the channel's valence edge was 0.68 eV off (root mean square), where 0.5 was allowed and predicting no change gives 0.70. A change of insulator was 0.69 eV off for electrons, against 0.64, and 0.87 for holes, against 0.92. Without silica, both were about twice as far off as predicting no change. Against internal photoemission, the conduction edges of insulators other than silica lay 0.5 eV too low on silicon, on average, and 0.5 eV too high on germanium. Barriers for holes were 0.7 eV too high on average, and Al₂O₃'s and HfO₂'s on silicon 0.9 to 2.3 eV too high. Nine of the alloy channels weren't compared, SiGe among them. The channel's gap, which the barrier for electrons subtracts, is unchecked, as are the density, the permittivity and the bonds.", "properties": {}}, "caveats": ["The potential feels no long-range field, and it sets where the ions near the interface end up, and so the interface's dipole. Melting eight pairs again in r²SCAN moved their mean barriers by up to 0.7 eV, and the standard errors leave that out.", "A stack has a gap if r²SCAN gives it over 0.3 eV at its one k-point. The others are averaged in, and the mean is unsound if they are the majority.", "By our own rule, a cell is partly crystallised if its cations' strongest Bragg peak is over half a perfect crystal's. Glassy ones have 0.15 to 0.4 of it, and some lie between.", "The hybrid's gaps of these glasses can miss those of real films by about 2 eV either way. Silica's is 9.9 eV against a measured 8.9 (Afanas'ev and Stesmans, 2000)."], "this_stack": {"electron_barrier_ev": 2.783, "hole_barrier_ev": 3.869, "r2scan_gap_at_one_k_point_ev": 1.225}, "mean_of_all_stacks": {"electron_barrier_ev": 2.455, "hole_barrier_ev": 4.197, "percent_with_a_gap": 60.0}, "partly_crystallised": false, "strongest_bragg_peak_of_the_cations": 0.249, "mean_atom_of_the_channel_faces": {"bonds_to_insulator_anions": 1.938, "bonds_to_insulator_cations": 0.062, "bonds_along_the_face": 0.0, "share_with_under_four_bonds": 0.125}, "largest_force_left_ev_angstrom": 0.229, "quench_ps": 13.8, "structure_from_learned_potential": {"lattice_angstrom": [[11.106, 0.0, 0.0], [0.0, 11.106, 0.0], [0.0, 0.0, 31.964]], "sites_fractional": [["Si", 0.9836, 0.9618, 0.429], ["Ge", 0.2685, 0.2742, 0.4365], ["Si", 0.9875, 0.4736, 0.464], ["Ge", 0.2786, 0.8037, 0.4342], ["Si", 0.5115, 0.9845, 0.4334], ["Ge", 0.7506, 0.2706, 0.4319], ["Si", 0.4835, 0.483, 0.4331], ["Ge", 0.7716, 0.7534, 0.4269], ["Si", 0.1024, 0.3949, 0.401], ["Ge", 0.39, 0.1291, 0.3937], ["Si", 0.1269, 0.8775, 0.3845], ["Ge", 0.3756, 0.6318, 0.3952], ["Si", 0.6167, 0.3828, 0.3868], ["Ge", 0.879, 0.1214, 0.3937], ["Si", 0.6237, 0.8691, 0.3874], ["Ge", 0.899, 0.6046, 0.3896], ["Si", 0.004, 0.2553, 0.3519], ["Ge", 0.2543, 0.0113, 0.3473], ["Si", 0.004, 0.7462, 0.3458], ["Ge", 0.2401, 0.5054, 0.3524], ["Si", 0.5042, 0.2493, 0.3464], ["Ge", 0.7475, 0.0027, 0.3475], ["Si", 0.5002, 0.7448, 0.3471], ["Ge", 0.7501, 0.5056, 0.3462], ["Si", 0.1223, 0.125, 0.304], ["Ge", 0.3778, 0.375, 0.304], ["Si", 0.1223, 0.625, 0.304], ["Ge", 0.3778, 0.875, 0.304], ["Si", 0.6223, 0.125, 0.304], ["Ge", 0.8778, 0.375, 0.304], ["Si", 0.6223, 0.625, 0.304], ["Ge", 0.8778, 0.875, 0.304], ["Si", 0.0027, 0.0, 0.2606], ["Ge", 0.2472, 0.25, 0.2606], ["Si", 0.0027, 0.5, 0.2606], ["Ge", 0.2472, 0.75, 0.2606], ["Si", 0.5027, 0.0, 0.2606], ["Ge", 0.7472, 0.25, 0.2606], ["Si", 0.5027, 0.5, 0.2606], ["Ge", 0.7472, 0.75, 0.2606], ["Si", 0.1223, 0.375, 0.2172], ["Ge", 0.3778, 0.125, 0.2172], ["Si", 0.1223, 0.875, 0.2172], ["Ge", 0.3778, 0.625, 0.2172], ["Si", 0.6223, 0.375, 0.2172], ["Ge", 0.8778, 0.125, 0.2172], ["Si", 0.6223, 0.875, 0.2172], ["Ge", 0.8778, 0.625, 0.2172], ["Si", 0.0027, 0.25, 0.1737], ["Ge", 0.2472, 0.0, 0.1737], ["Si", 0.0027, 0.75, 0.1737], ["Ge", 0.2472, 0.5, 0.1737], ["Si", 0.5027, 0.25, 0.1737], ["Ge", 0.7472, 0.0, 0.1737], ["Si", 0.5027, 0.75, 0.1737], ["Ge", 0.7472, 0.5, 0.1737], ["Si", 0.1223, 0.125, 0.1303], ["Ge", 0.3778, 0.375, 0.1303], ["Si", 0.1223, 0.625, 0.1303], ["Ge", 0.3778, 0.875, 0.1303], ["Si", 0.6223, 0.125, 0.1303], ["Ge", 0.8778, 0.375, 0.1303], ["Si", 0.6223, 0.625, 0.1303], ["Ge", 0.8778, 0.875, 0.1303], ["Si", 0.0016, 0.006, 0.0886], ["Ge", 0.2503, 0.2454, 0.0835], ["Si", 0.0042, 0.4987, 0.0854], ["Ge", 0.2543, 0.7462, 0.0858], ["Si", 0.5, 0.0011, 0.0859], ["Ge", 0.7426, 0.256, 0.0853], ["Si", 0.5068, 0.5047, 0.0873], ["Ge", 0.7469, 0.745, 0.0871], ["Si", 0.1217, 0.3745, 0.0398], ["Ge", 0.3944, 0.1289, 0.036], ["Si", 0.1212, 0.8761, 0.0483], ["Ge", 0.4064, 0.641, 0.0411], ["Si", 0.6232, 0.3898, 0.0412], ["Ge", 0.8907, 0.1434, 0.0449], ["Si", 0.6194, 0.8705, 0.0456], ["Ge", 0.877, 0.623, 0.0425], ["Si", 0.0352, 0.2218, 0.9934], ["Ge", 0.2381, 0.9974, 0.9997], ["Si", 0.9759, 0.7822, 0.0058], ["Ge", 0.2785, 0.4961, 0.0072], ["Si", 0.5075, 0.3351, 0.9806], ["Ge", 0.7665, 0.992, 0.013], ["Si", 0.5364, 0.7631, 0.9866], ["Ge", 0.7952, 0.4602, 0.9992], ["Al", 0.9081, 0.7351, 0.5022], ["O", 0.4533, 0.6751, 0.8202], ["O", 0.8753, 0.9308, 0.5966], ["Al", 0.538, 0.6352, 0.6036], ["Al", 0.36, 0.2814, 0.6088], ["Al", 0.8768, 0.1532, 0.7569], ["O", 0.8797, 0.1707, 0.6147], ["Al", 0.6677, 0.4111, 0.9077], ["O", 0.5643, 0.0285, 0.6213], ["O", 0.5601, 0.6592, 0.5511], ["O", 0.1428, 0.5471, 0.5947], ["Al", 0.3735, 0.9137, 0.6994], ["O", 0.6262, 0.7105, 0.8739], ["Al", 0.4876, 0.9011, 0.6133], ["O", 0.4905, 0.1035, 0.5271], ["O", 0.9845, 0.2508, 0.7794], ["O", 0.8007, 0.79, 0.918], ["O", 0.7382, 0.3886, 0.677], ["Al", 0.5658, 0.94, 0.7599], ["Si", 0.5886, 0.7207, 0.8251], ["O", 0.5678, 0.7737, 0.6302], ["O", 0.3534, 0.6603, 0.6047], ["O", 0.2125, 0.1242, 0.7773], ["Al", 0.6244, 0.1192, 0.9299], ["Al", 0.7577, 0.6788, 0.7492], ["O", 0.5553, 0.0967, 0.7636], ["O", 0.7569, 0.543, 0.9134], ["Al", 0.8114, 0.9459, 0.9186], ["O", 0.8747, 0.8824, 0.9966], ["O", 0.0662, 0.0134, 0.4665], ["O", 0.7803, 0.8388, 0.7498], ["Al", 0.9904, 0.205, 0.6526], ["O", 0.3696, 0.2941, 0.8705], ["Al", 0.1203, 0.7429, 0.7895], ["O", 0.2197, 0.9804, 0.706], ["O", 0.596, 0.3795, 0.7797], ["O", 0.0996, 0.3507, 0.8326], ["O", 0.7168, 0.0189, 0.9611], ["Si", 0.5285, 0.1336, 0.6532], ["O", 0.5582, 0.8986, 0.7074], ["O", 0.684, 0.6236, 0.7973], ["O", 0.3516, 0.8859, 0.6441], ["Al", 0.2362, 0.1236, 0.6748], ["Al", 0.3889, 0.1173, 0.7688], ["O", 0.6834, 0.2555, 0.4848], ["O", 0.5657, 0.5441, 0.4679], ["O", 0.4027, 0.8995, 0.4509], ["O", 0.472, 0.8439, 0.9519], ["Si", 0.9222, 0.8645, 0.7551], ["Al", 0.6377, 0.6181, 0.5082], ["Al", 0.638, 0.106, 0.5119], ["O", 0.1342, 0.1152, 0.989], ["O", 0.5115, 0.5502, 0.655], ["O", 0.4075, 0.0844, 0.682], ["Al", 0.4327, 0.4376, 0.8559], ["Al", 0.2003, 0.2999, 0.8761], ["O", 0.3845, 0.0726, 0.8244], ["O", 0.0098, 0.8502, 0.5218], ["Al", 0.0078, 0.146, 0.9053], ["O", 0.6677, 0.6475, 0.7041], ["O", 0.1984, 0.8111, 0.4817], ["O", 0.4058, 0.7359, 0.7005], ["O", 0.8778, 0.2945, 0.5388], ["O", 0.9944, 0.8076, 0.7148], ["O", 0.3544, 0.4451, 0.8078], ["Al", 0.6687, 0.5224, 0.6656], ["Si", 0.9574, 0.3148, 0.8265], ["O", 0.4737, 0.0628, 0.9057], ["Al", 0.2789, 0.8105, 0.6019], ["O", 0.5392, 0.1961, 0.9708], ["O", 0.1736, 0.4109, 0.9123], ["O", 0.2023, 0.6955, 0.8947], ["O", 0.3651, 0.3695, 0.9876], ["O", 0.8919, 0.6057, 0.7394], ["O", 0.3816, 0.3881, 0.4483], ["O", 0.2447, 0.6075, 0.9654], ["Si", 0.8732, 0.0684, 0.5776], ["O", 0.9732, 0.7934, 0.7955], ["O", 0.5984, 0.8498, 0.8029], ["Al", 0.2378, 0.5455, 0.9142], ["Al", 0.8111, 0.5696, 0.5753], ["Al", 0.6448, 0.2103, 0.7848], ["O", 0.5952, 0.4487, 0.8584], ["Al", 0.1422, 0.2615, 0.7627], ["O", 0.386, 0.2616, 0.75], ["O", 0.1901, 0.8867, 0.7909], ["O", 0.1541, 0.1577, 0.8881], ["O", 0.7474, 0.7189, 0.4833], ["Al", 0.1835, 0.3635, 0.6873], ["O", 0.3848, 0.5199, 0.7371], ["O", 0.2617, 0.5114, 0.6626], ["O", 0.0419, 0.746, 0.9636], ["O", 0.7815, 0.1272, 0.8031], ["O", 0.1158, 0.113, 0.6356], ["O", 0.0447, 0.4254, 0.5077], ["O", 0.9706, 0.6159, 0.4721], ["O", 0.5942, 0.2028, 0.8386], ["Al", 0.1422, 0.0012, 0.7531], ["Al", 0.0322, 0.5011, 0.6297], ["O", 0.9711, 0.0081, 0.7548], ["O", 0.9317, 0.4678, 0.5866], ["O", 0.0076, 0.6111, 0.667], ["O", 0.5549, 0.4238, 0.9447], ["Si", 0.7083, 0.6813, 0.9156], ["O", 0.2522, 0.9083, 0.9481], ["O", 0.1277, 0.8169, 0.5955], ["O", 0.7114, 0.0331, 0.887], ["Al", 0.5605, 0.7568, 0.6852], ["O", 0.3548, 0.4273, 0.5888], ["Al", 0.1827, 0.7594, 0.9438], ["O", 0.6461, 0.1622, 0.6817], ["O", 0.914, 0.2182, 0.863], ["O", 0.2807, 0.275, 0.6566], ["Al", 0.3272, 0.6872, 0.855], ["O", 0.951, 0.0057, 0.9139], ["O", 0.1016, 0.2946, 0.5742], ["O", 0.2214, 0.6447, 0.8137], ["O", 0.1322, 0.2106, 0.7092], ["O", 0.176, 0.4091, 0.744], ["O", 0.0073, 0.074, 0.555], ["O", 0.3953, 0.9434, 0.7606], ["O", 0.6312, 0.6798, 0.9613], ["O", 0.2988, 0.1532, 0.5815], ["O", 0.9761, 0.2438, 0.9492], ["O", 0.7035, 0.5737, 0.6149], ["Al", 0.6921, 0.4634, 0.8138], ["Si", 0.7505, 0.2538, 0.6942], ["Al", 0.455, 0.1606, 0.8616], ["Al", 0.3844, 0.5844, 0.6879], ["O", 0.701, 0.254, 0.9065], ["Al", 0.3323, 0.9271, 0.8141], ["O", 0.1312, 0.6441, 0.7437], ["O", 0.6201, 0.0318, 0.462], ["O", 0.8518, 0.3974, 0.4589], ["Al", 0.7751, 0.365, 0.5091], ["Al", 0.1337, 0.1379, 0.5795], ["Si", 0.2777, 0.5323, 0.6093], ["Al", 0.7512, 0.1616, 0.8584], ["Si", 0.1259, 0.9262, 0.5028], ["O", 0.8876, 0.7, 0.5577], ["O", 0.372, 0.5551, 0.8853], ["Si", 0.9965, 0.3656, 0.5522], ["O", 0.3539, 0.8547, 0.8639], ["O", 0.8383, 0.4023, 0.8215], ["O", 0.8923, 0.8557, 0.4475], ["Si", 0.0065, 0.6587, 0.7139], ["O", 0.3898, 0.893, 0.5692], ["O", 0.7411, 0.5067, 0.5294], ["O", 0.5027, 0.2526, 0.6267], ["O", 0.2168, 0.0108, 0.5281], ["Al", 0.3916, 0.9263, 0.9143], ["Al", 0.4437, 0.3957, 0.7651], ["O", 0.7595, 0.0785, 0.5444], ["Al", 0.2502, 0.5315, 0.7722], ["O", 0.7494, 0.2537, 0.7451], ["Al", 0.9815, 0.8316, 0.5784], ["Al", 0.3644, 0.041, 0.5478], ["O", 0.8866, 0.1874, 0.6963], ["O", 0.0443, 0.3652, 0.6576]]}, "structure_after_r2scan": {"lattice_angstrom": [[11.106, 0.0, 0.0], [0.0, 11.106, 0.0], [0.0, 0.0, 31.964]], "sites_fractional": [["Si", 0.9839, 0.9596, 0.4292], ["Ge", 0.3189, 0.246, 0.4638], ["Si", 0.989, 0.4495, 0.4669], ["Ge", 0.2745, 0.7988, 0.4347], ["Si", 0.5111, 0.9721, 0.4322], ["Ge", 0.7469, 0.2606, 0.4318], ["Si", 0.4895, 0.481, 0.4338], ["Ge", 0.7789, 0.7419, 0.4293], ["Si", 0.062, 0.4269, 0.3952], ["Ge", 0.3896, 0.1291, 0.3967], ["Si", 0.1292, 0.8783, 0.385], ["Ge", 0.3722, 0.6266, 0.3968], ["Si", 0.6169, 0.3774, 0.3873], ["Ge", 0.8766, 0.1175, 0.3944], ["Si", 0.627, 0.8557, 0.3876], ["Ge", 0.9025, 0.5987, 0.386], ["Si", 0.9977, 0.2554, 0.3517], ["Ge", 0.2569, 0.0122, 0.3479], ["Si", 0.0066, 0.7486, 0.3452], ["Ge", 0.2367, 0.5036, 0.3529], ["Si", 0.5009, 0.2453, 0.3471], ["Ge", 0.7455, 0.9976, 0.3479], ["Si", 0.4965, 0.7397, 0.3472], ["Ge", 0.7471, 0.5003, 0.3455], ["Si", 0.1223, 0.125, 0.304], ["Ge", 0.3778, 0.375, 0.304], ["Si", 0.1223, 0.625, 0.304], ["Ge", 0.3778, 0.875, 0.304], ["Si", 0.6223, 0.125, 0.304], ["Ge", 0.8778, 0.375, 0.304], ["Si", 0.6223, 0.625, 0.304], ["Ge", 0.8778, 0.875, 0.304], ["Si", 0.0027, 0.0, 0.2606], ["Ge", 0.2472, 0.25, 0.2606], ["Si", 0.0027, 0.5, 0.2606], ["Ge", 0.2472, 0.75, 0.2606], ["Si", 0.5027, 0.0, 0.2606], ["Ge", 0.7472, 0.25, 0.2606], ["Si", 0.5027, 0.5, 0.2606], ["Ge", 0.7472, 0.75, 0.2606], ["Si", 0.1223, 0.375, 0.2172], ["Ge", 0.3778, 0.125, 0.2172], ["Si", 0.1223, 0.875, 0.2172], ["Ge", 0.3778, 0.625, 0.2172], ["Si", 0.6223, 0.375, 0.2172], ["Ge", 0.8778, 0.125, 0.2172], ["Si", 0.6223, 0.875, 0.2172], ["Ge", 0.8778, 0.625, 0.2172], ["Si", 0.0027, 0.25, 0.1737], ["Ge", 0.2472, 0.0, 0.1737], ["Si", 0.0027, 0.75, 0.1737], ["Ge", 0.2472, 0.5, 0.1737], ["Si", 0.5027, 0.25, 0.1737], ["Ge", 0.7472, 0.0, 0.1737], ["Si", 0.5027, 0.75, 0.1737], ["Ge", 0.7472, 0.5, 0.1737], ["Si", 0.1223, 0.125, 0.1303], ["Ge", 0.3778, 0.375, 0.1303], ["Si", 0.1223, 0.625, 0.1303], ["Ge", 0.3778, 0.875, 0.1303], ["Si", 0.6223, 0.125, 0.1303], ["Ge", 0.8778, 0.375, 0.1303], ["Si", 0.6223, 0.625, 0.1303], ["Ge", 0.8778, 0.875, 0.1303], ["Si", 0.9992, 0.0065, 0.0886], ["Ge", 0.2482, 0.2465, 0.0832], ["Si", 0.0007, 0.4982, 0.0853], ["Ge", 0.2503, 0.7497, 0.0872], ["Si", 0.5035, 0.9956, 0.0865], ["Ge", 0.741, 0.2573, 0.0852], ["Si", 0.5054, 0.5065, 0.0876], ["Ge", 0.7507, 0.7401, 0.0877], ["Si", 0.1139, 0.3692, 0.0396], ["Ge", 0.3782, 0.1069, 0.0382], ["Si", 0.1109, 0.8695, 0.0485], ["Ge", 0.397, 0.6428, 0.043], ["Si", 0.6234, 0.395, 0.041], ["Ge", 0.8858, 0.1398, 0.0435], ["Si", 0.6193, 0.8607, 0.0463], ["Ge", 0.8707, 0.6157, 0.0405], ["Si", 0.031, 0.2145, 0.9926], ["Ge", 0.2246, 0.985, 0.9997], ["Si", 0.9699, 0.7746, 0.0052], ["Ge", 0.2649, 0.5002, 0.0118], ["Si", 0.4863, 0.3219, 0.9901], ["Ge", 0.7638, 0.983, 0.0148], ["Si", 0.5271, 0.751, 0.9901], ["Ge", 0.8026, 0.4424, 0.9984], ["Al", 0.9115, 0.7023, 0.5079], ["O", 0.4552, 0.6475, 0.8235], ["O", 0.8621, 0.9037, 0.5978], ["Al", 0.5373, 0.6105, 0.6053], ["Al", 0.3562, 0.255, 0.6122], ["Al", 0.8754, 0.1221, 0.7563], ["O", 0.8701, 0.1443, 0.6159], ["Al", 0.6625, 0.3685, 0.9115], ["O", 0.5572, 0.0042, 0.6223], ["O", 0.5621, 0.6382, 0.5532], ["O", 0.1396, 0.5174, 0.5966], ["Al", 0.3703, 0.8852, 0.7014], ["O", 0.6289, 0.6757, 0.877], ["Al", 0.4837, 0.8747, 0.615], ["O", 0.4796, 0.0888, 0.5261], ["O", 0.9803, 0.2203, 0.7796], ["O", 0.7937, 0.755, 0.9252], ["O", 0.7317, 0.3589, 0.6784], ["Al", 0.5611, 0.9095, 0.7631], ["Si", 0.591, 0.6914, 0.8282], ["O", 0.5642, 0.7482, 0.6326], ["O", 0.3489, 0.6346, 0.6058], ["O", 0.2109, 0.0948, 0.7808], ["Al", 0.6352, 0.0747, 0.9227], ["Al", 0.7551, 0.6481, 0.7512], ["O", 0.5531, 0.0668, 0.7658], ["O", 0.7396, 0.5068, 0.9247], ["Al", 0.8202, 0.9106, 0.926], ["O", 0.8715, 0.8779, 0.9924], ["O", 0.0591, 0.0019, 0.4702], ["O", 0.7783, 0.8072, 0.7511], ["Al", 0.9843, 0.1761, 0.6522], ["O", 0.3706, 0.271, 0.872], ["Al", 0.1184, 0.7156, 0.7915], ["O", 0.2175, 0.9519, 0.7083], ["O", 0.5951, 0.3492, 0.7831], ["O", 0.1037, 0.3149, 0.8303], ["O", 0.7077, 0.9983, 0.9625], ["Si", 0.5239, 0.1064, 0.6557], ["O", 0.552, 0.8689, 0.7104], ["O", 0.6837, 0.593, 0.8002], ["O", 0.3485, 0.8587, 0.6458], ["Al", 0.2309, 0.0947, 0.6769], ["Al", 0.3878, 0.0897, 0.7709], ["O", 0.6774, 0.2398, 0.485], ["O", 0.5756, 0.5476, 0.4665], ["O", 0.3984, 0.894, 0.451], ["O", 0.4695, 0.8334, 0.9542], ["Si", 0.9197, 0.8341, 0.7562], ["Al", 0.6439, 0.6051, 0.5102], ["Al", 0.6308, 0.089, 0.512], ["O", 0.1358, 0.1125, 0.9873], ["O", 0.5072, 0.5255, 0.6567], ["O", 0.404, 0.0568, 0.6845], ["Al", 0.4322, 0.4164, 0.8591], ["Al", 0.2021, 0.2753, 0.8765], ["O", 0.3838, 0.0498, 0.8273], ["O", 0.0041, 0.8258, 0.5236], ["Al", 0.0105, 0.1204, 0.9073], ["O", 0.6625, 0.6174, 0.7067], ["O", 0.1956, 0.8036, 0.483], ["O", 0.4002, 0.7079, 0.7025], ["O", 0.8721, 0.269, 0.5392], ["O", 0.9912, 0.7758, 0.716], ["O", 0.3551, 0.4217, 0.8107], ["Al", 0.6632, 0.4937, 0.6677], ["Si", 0.9575, 0.2824, 0.8265], ["O", 0.4781, 0.0454, 0.9085], ["Al", 0.2745, 0.7853, 0.6033], ["O", 0.4707, 0.1758, 0.9978], ["O", 0.1706, 0.393, 0.9093], ["O", 0.2007, 0.6754, 0.8949], ["O", 0.3537, 0.384, 0.9884], ["O", 0.8887, 0.5739, 0.7415], ["O", 0.3981, 0.3843, 0.4553], ["O", 0.233, 0.5974, 0.9661], ["Si", 0.8617, 0.0418, 0.5789], ["O", 0.9708, 0.7645, 0.797], ["O", 0.6014, 0.8204, 0.806], ["Al", 0.2357, 0.5263, 0.9163], ["Al", 0.8105, 0.5412, 0.5786], ["Al", 0.6448, 0.1795, 0.7862], ["O", 0.5962, 0.4175, 0.8622], ["Al", 0.142, 0.2348, 0.7673], ["O", 0.3848, 0.2351, 0.754], ["O", 0.185, 0.8608, 0.7932], ["O", 0.1569, 0.1342, 0.8902], ["O", 0.7578, 0.706, 0.4866], ["Al", 0.1783, 0.3322, 0.6907], ["O", 0.3839, 0.4917, 0.7392], ["O", 0.2581, 0.484, 0.6645], ["O", 0.0354, 0.7385, 0.9628], ["O", 0.7822, 0.0924, 0.8025], ["O", 0.1103, 0.0833, 0.6373], ["O", 0.0448, 0.3966, 0.5101], ["O", 0.9732, 0.5913, 0.476], ["O", 0.6004, 0.1683, 0.8407], ["Al", 0.1385, 0.9755, 0.7549], ["Al", 0.0305, 0.4692, 0.6317], ["O", 0.969, 0.9777, 0.7552], ["O", 0.929, 0.4362, 0.5889], ["O", 0.0052, 0.5778, 0.6693], ["O", 0.5443, 0.3469, 0.9452], ["Si", 0.6972, 0.6496, 0.9218], ["O", 0.247, 0.8937, 0.9482], ["O", 0.1232, 0.7954, 0.5976], ["O", 0.7251, 0.9896, 0.8865], ["Al", 0.5561, 0.7279, 0.6876], ["O", 0.3517, 0.3998, 0.5914], ["Al", 0.1766, 0.7436, 0.9433], ["O", 0.6435, 0.1304, 0.6837], ["O", 0.9178, 0.1832, 0.8625], ["O", 0.2755, 0.2463, 0.6595], ["Al", 0.3273, 0.6645, 0.8569], ["O", 0.954, 0.9809, 0.9173], ["O", 0.0952, 0.2605, 0.5756], ["O", 0.2229, 0.6197, 0.8152], ["O", 0.1327, 0.1806, 0.7134], ["O", 0.1743, 0.3813, 0.7466], ["O", 0.9976, 0.0431, 0.5575], ["O", 0.3918, 0.916, 0.7643], ["O", 0.6101, 0.6553, 0.9646], ["O", 0.2974, 0.1266, 0.5854], ["O", 0.9735, 0.2279, 0.9475], ["O", 0.7007, 0.5461, 0.6173], ["Al", 0.692, 0.4326, 0.8169], ["Si", 0.7469, 0.2241, 0.6954], ["Al", 0.4568, 0.14, 0.8628], ["Al", 0.3798, 0.5564, 0.69], ["O", 0.7068, 0.2134, 0.9075], ["Al", 0.3236, 0.9071, 0.8169], ["O", 0.128, 0.6146, 0.7461], ["O", 0.6169, 0.0137, 0.4633], ["O", 0.8502, 0.381, 0.4609], ["Al", 0.7719, 0.3454, 0.5101], ["Al", 0.1309, 0.1038, 0.58], ["Si", 0.2747, 0.5059, 0.6115], ["Al", 0.7609, 0.1206, 0.8574], ["Si", 0.1158, 0.9106, 0.5054], ["O", 0.8897, 0.6718, 0.5628], ["O", 0.3733, 0.5344, 0.8888], ["Si", 0.9924, 0.3351, 0.5537], ["O", 0.3538, 0.8342, 0.8661], ["O", 0.8391, 0.372, 0.8238], ["O", 0.8917, 0.8525, 0.444], ["Si", 0.0035, 0.6269, 0.7161], ["O", 0.3861, 0.8698, 0.5706], ["O", 0.7422, 0.4878, 0.5311], ["O", 0.4988, 0.2288, 0.6309], ["O", 0.2056, 0.9924, 0.5339], ["Al", 0.3874, 0.9089, 0.9163], ["Al", 0.4431, 0.3693, 0.7681], ["O", 0.748, 0.0564, 0.5461], ["Al", 0.2491, 0.5046, 0.7743], ["O", 0.747, 0.2248, 0.7462], ["Al", 0.9764, 0.8107, 0.581], ["Al", 0.3604, 0.0187, 0.5501], ["O", 0.8836, 0.1579, 0.6969], ["O", 0.041, 0.3332, 0.6597]]}, "definitions": "The barrier for holes is the channel's valence edge less the insulator's, and that for electrons is the insulator's conduction edge less the channel's. By our own rule, the glass's valence edge passes over one filled level for every 20 anions, which in oxides usually puts it 0.2 to 0.7 eV under the highest, and with nitrogen can put it further. Its conduction edge passes over up to as many empty levels that are spread over fewer than ten atoms.", "run_times": ["r²SCAN and HSE06 on the channel's crystal in our DFT code (8 atoms): 40 s on 16 vCPUs (AMD EPYC).", "melt, quench and vibrations of the glass with PET-MAD, 6 runs (117 atoms): 1,820 to 1,961 s each on 4 vCPUs (AMD EPYC).", "r²SCAN relaxation of the glass in our DFT code, 6 runs (117 atoms): 81 to 266 s each on 16 vCPUs (AMD EPYC).", "levels of the glass in our DFT code, once with HSE06 and twice with dielectric-dependent PBE0, 6 runs (117 atoms): 115 to 319 s each on 16 vCPUs (AMD EPYC).", "melt and quench of the insulator on the channel with PET-MAD, 10 runs (247 atoms): 644 to 1,574 s each on 16 vCPUs (AMD EPYC, Intel Xeon).", "r²SCAN relaxation of the stack in our DFT code, 10 runs (247 atoms): 149 to 341 s each on 16 vCPUs (AMD EPYC, Intel Xeon)."]}